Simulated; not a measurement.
{"material": "amorphous Be₀.₈Y₀.₂O₁.₁ on GaAs", "family": "amorphous insulators on silicon, germanium and other cubic channels", "design": {"channel": "GaAs", "host": "Be", "guest": "Y", "share": 0.2, "nitrogen": 0}, "what": "band alignment of amorphous Be₀.₈Y₀.₂O₁.₁ and GaAs(001), as the mean of 10 stacks", "method": "A stack is periodic, with two abrupt interfaces on GaAs(001), and has no native oxide, interlayer, hydrogen or fixed charge. Both of the channel's faces end in Ga. The insulator has just enough extra anions to take the electrons of the faces' cut bonds. The insulator was melted and quenched between the faces by the learned potential PET-MAD, with every mass set to 25 u, under restraints that keep the channel whole, its back bonds free of anions, the anions apart and the film unpolarised. Then r²SCAN relaxed it for up to about eight steps at one k-point, with the channel's inner planes held, and lined up the two sides by the potentials at their atoms. The insulator's edges are medians over 6 cells of the glass alone, which PET-MAD quenched and r²SCAN relaxed. They are from PBE0 with 1/ε∞ of exact exchange, in one snapshot of PET-MAD's zero-point and 300 K vibrations. The channel's edges are HSE06's at r²SCAN's lattice, with the valence edge raised as spin–orbit coupling raises r²SCAN's. The code is our DFT code, but for the channel's lattice and spin–orbit shift and the glass's ε∞, which are VASP's. The optical permittivity is from r²SCAN in VASP.", "check_against_measurements": {"summary": "This method failed its check, against internal photoemission from one group on 12 channels and photoemission from seven groups on silicon. Between channels, a change in the insulator's conduction edge over the channel's valence edge was 0.68 eV off (root mean square), where 0.5 was allowed and predicting no change gives 0.70. A change of insulator was 0.69 eV off for electrons, against 0.64, and 0.87 for holes, against 0.92. Without silica, both were about twice as far off as predicting no change. Against internal photoemission, the conduction edges of insulators other than silica lay 0.5 eV too low on silicon, on average, and 0.5 eV too high on germanium. Barriers for holes were 0.7 eV too high on average, and Al₂O₃'s and HfO₂'s on silicon 0.9 to 2.3 eV too high. Nine of the alloy channels weren't compared, SiGe among them. The channel's gap, which the barrier for electrons subtracts, is unchecked, as are the density, the permittivity and the bonds.", "properties": {}}, "caveats": ["The potential feels no long-range field, and it sets where the ions near the interface end up, and so the interface's dipole. Melting eight pairs again in r²SCAN moved their mean barriers by up to 0.7 eV, and the standard errors leave that out.", "A stack has a gap if r²SCAN gives it over 0.3 eV at its one k-point. The others are averaged in, and the mean is unsound if they are the majority.", "By our own rule, a cell is partly crystallised if its cations' strongest Bragg peak is over half a perfect crystal's. Glassy ones have 0.15 to 0.4 of it, and some lie between.", "The hybrid's gaps of these glasses can miss those of real films by about 2 eV either way. Silica's is 9.9 eV against a measured 8.9 (Afanas'ev and Stesmans, 2000)."], "percent_of_stacks_with_a_gap": 100.0, "channel_gap_ev": 1.231, "values": {"electron_barrier_ev": 2.821, "hole_barrier_ev": 3.172, "insulator_gap_ev": 7.225, "density_g_cm3": 3.35, "optical_permittivity": 3.022}, "standard_errors_of_sampling": {"electron_barrier_ev": 0.128, "hole_barrier_ev": 0.121, "insulator_gap_ev": 0.096, "density_g_cm3": 0.035, "optical_permittivity": 0.025}, "standard_deviation_between_stacks_ev": 0.319, "with_the_glass_edges_from": {"r2scan": {"electron_barrier_ev": 2.057, "hole_barrier_ev": 1.656}, "hse06": {"electron_barrier_ev": 2.335, "hole_barrier_ev": 2.471}, "dielectric_dependent_pbe0_at_rest": {"electron_barrier_ev": 2.917, "hole_barrier_ev": 3.403}}, "partly_crystallised_but_counted_with_the_rest": {"stacks": "0 of 10", "cells_of_the_glass": "0 of 6"}, "definitions": "The barrier for holes is the channel's valence edge less the insulator's, and that for electrons is the insulator's conduction edge less the channel's. By our own rule, the glass's valence edge passes over one filled level for every 20 anions, which in oxides usually puts it 0.2 to 0.7 eV under the highest, and with nitrogen can put it further. Its conduction edge passes over up to as many empty levels that are spread over fewer than ten atoms.", "run_times": ["r²SCAN and HSE06 on the channel's crystal in our DFT code (8 atoms): 46 s on 16 vCPUs (Intel Xeon).", "melt, quench and vibrations of the glass with PET-MAD, 6 runs (126 atoms): 1,318 to 4,659 s each on 4 vCPUs (AMD EPYC, Intel Xeon).", "r²SCAN relaxation of the glass in our DFT code, 6 runs (126 atoms): 101 to 212 s each on 16 vCPUs (AMD EPYC, Intel Xeon).", "levels of the glass in our DFT code, once with HSE06 and twice with dielectric-dependent PBE0, 6 runs (126 atoms): 163 to 293 s each on 16 vCPUs (AMD EPYC, Intel Xeon).", "melt and quench of the insulator on the channel with PET-MAD, 10 runs (268 atoms): 746 to 2,646 s each on 16 vCPUs (AMD EPYC, Intel Xeon).", "r²SCAN relaxation of the stack in our DFT code, 10 runs (268 atoms): 151 to 415 s each on 16 vCPUs (AMD EPYC, Intel Xeon)."]}